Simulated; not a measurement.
{"what": "Modifying a surface, as before an etch: added HCl, on β-Si₃N₄(10-10) with 4.5 NH₂ and 4.5 NH per nm²", "coverage": "6 HCl molecules in the cell, which is 4.5 per nm², or 1 for each (1×1) cell of the unreconstructed face", "series": "The coverage changes, through 1, 2, 4, 6 and 8 in the cell.", "method": "Plane-wave PAW DFT in our DFT code, with a smooth cutoff centred on 570 eV, a Γ-centred 2×2 mesh, a dipole correction, and Gaussian smearing of 0.02 eV, extrapolated to zero. Slabs and gases were relaxed in r²SCAN+rVV10. RPBE, rev-vdW-DF2 and HSE06 are single points on the r²SCAN+rVV10 structures and lattice, and of those only rev-vdW-DF2 has dispersion. The cell keeps the untreated lattice, so a modified layer can be strained. Energies have no zero-point, thermal or spin–orbit terms, and none is a barrier. Each slab's energy had a search for lower electronic states, spin-polarised ones included (a lighter one in HSE06). Each gas is the lowest of a few shapes, in each functional's own lowest spin, which needn't be the measured ground state.", "starting_surface": "H₃₀N₅₄Si₃₆, over 132.4 Å². The slab was cut from the bulk crystal, with six planes of Si. Its lowest layers are held at the bulk's places, and their cut bonds are capped with H. Its top was annealed with the learned potential PET-MAD-S 1.6, and r²SCAN+rVV10 then chose among several forms.", "search": "Basin hopping with short anneals, on the learned potentials PET-MAD-XS and PET-MAD-S (1.6), which have no spin, tried 16,815 structures, with the added atoms on the surface, in its bonds and beneath it. The lowest structures at a lower coverage (repeated at other sites), at a neighbouring coverage (after a further search) and with other added elements were also tried here, first on a learned potential. The structure shown was missed by this coverage's own search, and found by a further search from a neighbouring coverage's lowest. The surface's own atoms could move, but none was added or lost. A structure didn't count if a molecule had come off (but for a hydride that hydrogen bonds hold), if two like added atoms had bonded, if one lay among the held atoms, or if it stood over 6 Å above the starting top. DFT calculated 20 of them and relaxed 15, with PET-MAD-S choosing the optimiser's steps. The lowest in this cell needn't be the real surface's form, nor one that it can reach.", "known_errors": "This surface's values haven't been checked against measurements. On elemental metals, r²SCAN+rVV10 overbound 14 measured adatoms by a mean 12% of their bonds (0.41 eV), and RPBE erred by 5%. Against nine measured enthalpies of reactions among main-group gases, the bare electronic energies were off by a mean 2% (0.16 eV) in r²SCAN+rVV10, 8% in RPBE, 5% in rev-vdW-DF2 and 2% in HSE06. Against four of tungsten's fluorides, which also lack spin–orbit coupling, r²SCAN+rVV10 overbound by a mean 7% (0.9 eV). Removal energies haven't been checked against measurements, and aren't etch rates. They can jump by several eV between coverages, with how well the hole heals. Of about 1,600 whose remaining atoms another calculation also reached, a fifth were over 10% lower with the rest in its lowest known form. RPBE's removal energies can be far below the others'. In one test each on Si, TiN and HfO₂, relaxing the slabs in RPBE at its own volume raised them by 1, 5 and 19% (up to 0.65 eV), which closed under a fifth of that difference. A second search, twice as hard and from another seed, ended over 0.05 eV a cell above or below the first in 3 of 78 plain overlayers, and in 33 of 76 rebuilt layers. Those 33 differed by a median 3% of the mean reaction energy (0.04 eV), and four by over 10%. On the same structures and one k-point, VASP differed from our DFT code by a mean 0.7% in both 173 reaction energies (0.01 eV) and 100 removal energies (0.03 eV).", "lowest_structure_in_r²SCAN+rVV10": "The added atoms lie on the surface, and break none of its back bonds. Still whole: 0 of the 6 HCl. Formed, and still on the surface: 2 NH₃ (2 bonded to an atom of the surface) and 2 NH₄⁺.", "reaction_energies_eV (negative is downhill)": [{"reaction": "HCl(g) → HCl(surface, split or whole)", "mean_from_the_starting_surface": {"r²SCAN+rVV10": -1.24, "RPBE": -0.81, "rev-vdW-DF2": -1.18, "HSE06": -1.04}, "methods_on_its_sign": "they agree", "mean_from_4_to_6_in_the_cell": {"r²SCAN+rVV10": -1.1, "RPBE": -0.79, "rev-vdW-DF2": -1.03, "HSE06": -0.96}}], "taking_off_an_atom": {"about": "The energy to take one atom of the surface into the gas, alone or with ligands from within 5 Å. PET-MAD-S ranked up to 12 unlike atoms that have enough within that reach, mostly with only their own and the nearest others, and DFT relaxed what the easiest of those left behind. That had no further search, so each value is an upper bound on its reaction's energy in this cell. A lone atom was taken from a modified site. Bonds and moves are net changes, since a like atom can drop into the hole. Only these products were tried.", "from_this_surface": [{"leaves_as": "NH₃(g)", "its_unpaired_electrons_in_r²SCAN+rVV10": 0, "energy_eV": {"r²SCAN+rVV10": 1.52, "RPBE": 1.11, "rev-vdW-DF2": 1.43, "HSE06": 1.4}, "methods_on_the_sign": "they agree", "bonds_cut": {"N–H": 1}, "net_bonds_gained_by_the_rest": {"Cl–H": 1}, "its_ligands": "It had 3 of its 3 ligands already.", "atoms_tried": 6, "largest_move_of_the_rest_Å": 1.42}]}, "the_modified_layer": {"about": "All in r²SCAN+rVV10, as means over each group. For the surface's own atoms, two numbers are the values before and after the modification. Bonds are judged by distance. A back bond joins two of the starting surface's atoms, other than H and terminal groups, and counts as broken once it's 25% longer or another atom has gone into it. ICOHP (more negative for a stronger covalent bond, and not a bond energy) and the bond order ICOBI come from our DFT code's own, still provisional projection, and compare only between bonds of the same elements. Bader's charges are left out where their basins are in doubt. Löwdin's depend on the projection, and show only trends.", "added_atoms": [{"atoms": "4 Cl, held by hydrogen bonds alone", "Bader_charge_e": -0.78, "Löwdin_charge_e": -0.65}, {"atoms": "2 Cl, bonded to 1 Si", "height_over_those_Å": 2.07, "Bader_charge_e": -0.8, "Löwdin_charge_e": -0.27, "Cl–Si": {"length_Å": 2.077, "ICOHP_eV": -7.18, "ICOBI": 0.81}}, {"atoms": "6 H, bonded to 1 N", "height_over_those_Å": 0.27, "Bader_charge_e": 0.48, "Löwdin_charge_e": 0.35, "H–N": {"length_Å": 1.04, "range_Å": [1.01, 1.07], "ICOHP_eV": -8.33, "ICOBI": 0.77}}], "lowest_and_highest_added_atom_over_the_starting_top_Å": [-0.29, 2.98], "mean_distance_to_the_nearest_like_added_atom_Å": {"Cl": 3.96, "H": 2.32}, "the_surface's_atoms": [{"atoms": "2 N, bonded to 1 H of the added atoms", "rise_Å": -0.01, "Bader_charge_e": [-1.57, -1.53], "change_of_Löwdin_charge_e": 0.19}, {"atoms": "2 lifted N, bonded to 2 H of the added atoms", "rise_Å": 2.29, "Bader_charge_e": [-1.57, -1.13], "change_of_Löwdin_charge_e": 0.34}, {"atoms": "2 Si, bonded to 1 Cl of the added atoms", "rise_Å": -0.03, "Bader_charge_e": [3.21, 3.17], "change_of_Löwdin_charge_e": -0.1, "back_bonds_an_atom": {"before": 3.0, "kept": 3.0}, "kept_back_bonds": {"to": "N", "length_Å": [1.733, 1.719], "ICOHP_eV": [-8.15, -8.22], "ICOBI": [0.793, 0.821]}}], "broken_back_bonds_in_the_cell": 0, "held_by_hydrogen_bonds_alone": {"NH₄⁺": 2, "Cl⁻": 4}}, "levels_eV": {"about": "The edges are the highest filled and lowest empty levels on the mesh, from the vacuum over the top face. The whole slab's are often states of its untreated back, so the upper half's take only levels with a third or more of their weight above about the starting slab's middle, and can jump by 1 eV or more as a level crosses that share. They are a thin slab's, which may be surface states, and aren't the bulk's ionisation energy or electron affinity.", "edges": {"r²SCAN+rVV10": {"before": {"whole_slab": [-4.79, -0.71], "upper_half": [-4.79, -0.71]}, "after": {"whole_slab": [-5.83, -1.32], "upper_half": [-5.82, -1.32]}}, "HSE06": {"before": {"whole_slab": [-5.43, -0.76], "upper_half": [-5.43, -0.76]}, "after": {"whole_slab": [-6.51, -1.21], "upper_half": [-6.51, -1.21]}}}, "rise_of_the_vacuum_level_over_the_held_atoms'_potential": {"r²SCAN+rVV10": 1.34, "RPBE": 1.35, "rev-vdW-DF2": 1.29, "HSE06": 1.38}}, "other_structures": {"others_that_r²SCAN+rVV10_relaxed_to_within_0.01_to_0.2_eV_a_cell": 5, "some_with_other_sites_or_bonds (which needn't be the next lowest)": [{"r²SCAN+rVV10_energy_above_this_one_eV_a_cell": 1.53, "added_atoms": "6 H bonded to 1 N; 3 Cl bonded to 1 Si; 3 Cl held by hydrogen bonds alone. Broken bonds of the surface's own: 6."}]}, "structure": {"about": "Relaxed in r²SCAN+rVV10, in Cartesian Å, and without its 60 deepest atoms.", "cell": [[11.558, 0.0, 0.0], [-1.572, 11.451, 0.0], [0.0, 0.0, 29.0]], "added": ["H 4.79 1.04 14.06", "Cl 4.70 4.57 13.65", "H 4.98 2.61 13.43", "H 1.00 4.73 12.96", "H 1.96 3.78 11.98", "Cl 10.53 4.58 11.44", "Cl 7.21 0.42 11.40", "Cl 2.55 1.91 11.21", "H 7.57 2.45 10.90", "Cl 3.51 7.16 10.89", "Cl 1.11 9.12 10.88", "H 10.76 0.77 10.79"], "others": ["N 4.92 1.57 13.21", "H 2.76 4.74 13.10", "H 5.75 1.23 12.69", "H 4.09 1.48 12.59", "N 1.90 4.69 12.49", "H 1.94 5.45 11.81", "H 6.03 5.87 11.14", "H 1.12 0.05 11.09", "H 8.62 3.81 11.01", "H 4.88 4.75 11.00", "H 10.32 2.43 10.99", "H 9.14 1.19 10.95", "H -1.35 10.13 10.90", "H 6.94 4.02 10.77", "N 10.04 1.53 10.56", "N 5.70 5.12 10.54", "N 7.78 3.41 10.54", "N -1.18 11.06 10.54", "H 4.66 10.95 9.30", "H -0.31 5.11 9.30", "H 6.74 9.09 9.28", "H 3.90 1.45 9.28", "H 2.06 3.07 9.26", "H 9.29 6.88 9.26", "Si 5.70 5.40 8.84", "Si -0.88 11.14 8.83", "Si 1.31 9.24 8.82", "Si 3.52 7.32 8.81", "Si 10.09 1.61 8.74", "Si 7.89 3.51 8.74", "N 2.95 8.89 8.40", "N 0.75 10.80 8.38", "N 5.15 6.97 8.38", "N 7.34 5.08 8.36", "N 0.15 1.26 8.35", "N 9.52 3.16 8.32", "N 9.16 7.16 8.29", "N -0.22 5.26 8.29", "N 4.77 10.97 8.29", "N 4.15 1.43 8.29", "N 6.95 9.08 8.29", "N 1.97 3.35 8.28", "N 4.65 4.22 8.16", "N 2.47 6.14 8.16", "N 9.03 0.41 8.15", "N 0.28 8.05 8.14", "N 6.83 2.32 8.14", "N 9.64 9.95 8.13", "Si 0.82 6.46 7.68", "Si 7.37 0.72 7.68", "Si 3.01 4.55 7.68", "Si 5.18 2.63 7.68", "Si 8.00 10.27 7.67", "Si 10.19 8.37 7.67", "Si 3.85 9.92 7.32", "Si 3.24 0.38 7.31", "Si 6.05 8.02 7.31", "Si 8.25 6.12 7.30", "Si 1.07 2.30 7.30", "Si 10.45 4.22 7.29"]}, "run_times": ["r²SCAN+rVV10 relaxation of the starting surface in our DFT code, with other functionals' single points (120 atoms): 302 s on 16 vCPUs (AMD EPYC).", "r²SCAN+rVV10 relaxations of a gas in our DFT code, with other functionals' single points, 2 runs (2 to 4 atoms): 56 to 291 s each on 8 vCPUs (AMD EPYC).", "relaxations with the treatment undone, on the learned potential PET-MAD-S (1.6): 79 s on 16 vCPUs (AMD EPYC 9755).", "HSE06 single points in our DFT code, from r²SCAN+rVV10's states, 2 runs (120 to 132 atoms): 30 to 61 s each on one H100.", "basin hopping on the learned potentials PET-MAD-XS and PET-MAD-S (1.6), 5 runs (132 atoms): 3,498 to 4,486 s each on 16 vCPUs (AMD EPYC).", "r²SCAN+rVV10 relaxations of a coverage's candidates in our DFT code, with other functionals' single points, 2 runs (132 atoms): 782 to 5,453 s each on 16 vCPUs (Intel Xeon, Intel Xeon 6975P-C).", "relaxations with a learned potential, and not DFT, 5 runs (132 atoms): 2 to 6 s each on one shared H100.", "r²SCAN+rVV10 relaxations of the surfaces that products leave behind, in our DFT code, with other functionals' single points (128 atoms): 958 s on 16 vCPUs (AMD EPYC 9755)."]}